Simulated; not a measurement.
{"formula": "Ba2PdCu3Sb4", "space_group": "P-4m2", "property": "Mössbauer parameters", "of": {"nucleus": "121Sb"}, "method": {"name": "r²SCAN", "program": "dft", "known_error": "In our tests its isomer shifts missed 16 measured ones by 0.5 mm/s on average, and its quadrupole couplings missed 83 measured ones of various elements, three of them Sb's, by 10% in the median."}, "notes": ["The parameters are for atoms at rest. Velocities are for the γ ray of 37.13 keV. The coupling is eQVzz, for the ground level's tabulated quadrupole moment Q of −543 mb (Stone, IAEA, INDC(NDS)-0833, 2021). A site's number counts its element's sites in the structure's order.", "The isomer shift is against InSb, from the density at the nucleus by a straight line that is fitted to the measured shifts of 16 sites. In our tests that line put InSb itself at +0.47 mm/s, and not at zero. How well it ranks similar crystals hasn't been tested.", "Spin–orbit coupling is left out, which can move the gradients at and beside Sb. In our tests it moved some heavy elements' by next to nothing, and Bi's in Bi₂Se₃ by over half.", "Where the asymmetry is near 1, the signs and Vzz's axis say little."], "values": {"sites": {"Sb1": {"isomer_shift_mm_per_s": -1.13, "quadrupole_coupling_mm_per_s": 13.33, "Vzz_1e21_V_per_m2": -30.4, "asymmetry": 0, "Vzz_axis": "along c"}, "Sb2": {"isomer_shift_mm_per_s": -1.18, "quadrupole_coupling_mm_per_s": 12.57, "Vzz_1e21_V_per_m2": -28.7, "asymmetry": 0, "Vzz_axis": "along c"}, "Sb3": {"isomer_shift_mm_per_s": 1.23, "quadrupole_coupling_mm_per_s": -1.31, "Vzz_1e21_V_per_m2": 2.99, "asymmetry": 0.9, "Vzz_axis": "along c (towards a neighbouring Cu)"}}, "mean_isomer_shift_mm_per_s": 0.04}, "structure": {"cell": {"a": 4.734, "c": 10.652}, "sites": [["Ba", "2g", 0, 0.5, 0.2421], ["Pd", "1a", 0, 0, 0], ["Cu", "1b", 0.5, 0.5, 0], ["Cu", "2g", 0, 0.5, 0.6246], ["Sb", "1c", 0.5, 0.5, 0.5], ["Sb", "1d", 0, 0, 0.5], ["Sb", "2g", 0, 0.5, 0.8746]], "relaxed_in": "r²SCAN", "starting_structure": "a calculated one from the Alexandria database"}, "ground_state": {"method": "r²SCAN", "program": "dft", "energy_above_hull_meV_per_atom": 29, "magnetic_order": "none"}, "notes_on_the_results": {"notes": ["By Löwdin's projections, Sb1's valence shell holds 1.70 s and 3.60 p electrons, of which the p orbital along the axis of Vzz holds 1.40 electrons, and the two across it 1.10 each on average; Sb2's valence shell holds 1.70 s and 3.58 p electrons, of which the p orbital along the axis of Vzz holds 1.37 electrons, and the two across it 1.10 each on average; Sb3's valence shell holds 1.56 s and 3.78 p electrons, of which the p orbital along the axis of Vzz holds 1.27 electrons, and the two across it 1.26 each on average. These counts move charge from anions to cations, so they compare only between sites with like neighbours, and to about 0.03 electron. In our tests such counts followed large changes of a gradient, but not always those of about 10%. In a few test crystals an s electron was worth about −19 mm/s of shift, and a p electron +1."]}, "run_times": {"this_property": ["r²SCAN single point with electric field gradients (10 atoms, 1,620 k-points): 43 s on 16 vCPUs (AMD EPYC).", "r²SCAN single point with electric field gradients (10 atoms, 768 k-points): 76 s on 4 vCPUs (AMD EPYC).", "r²SCAN single point (10 atoms, 384 k-points): 57 s on 4 vCPUs (AMD EPYC).", "Together these used 20 vCPU-minutes."]}}